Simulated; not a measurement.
{"formula": "Rb2PbNb2O7", "space_group": "Imm2", "property": "refractive index and optical absorption", "method": {"name": "r²SCAN by independent particles, moved to HSE06's gap, without excitons, local fields, phonons or spin–orbit coupling", "program": "dft", "known_error": "In our tests on 54 crystals with direct gaps over 1.2 eV, it missed the refractive index measured below the gap by 3% on average, while Abbe numbers were about a quarter too high, and absorption near the edge was often only half the measured."}, "notes": ["If p, d or f levels of Pb form a band edge, spin–orbit coupling mixes them, which can brighten a weak or forbidden transition, though not one that parity forbids, and can shrink the spread between polarisations.", "The onsets share the error of HSE06's gap. In our tests on 25 oxides of early transition metals to which it gave 2 to 4 eV, HSE06 missed the measured gap, mostly an edge of absorption, by 0.4 eV on average, and was usually too wide.", "Coordinates of k are in the reciprocal axes of the conventional cell.", "The remaining notes are on the crystal's structure and ground state.", "In a wide-gap oxide of Ti, V, Nb, Ta, Mo or W, the gap in r²SCAN is typically 0 to 15% below the measured edge of absorption, by our tests."], "caution": "Some of these results are doubtful; see the notes after them.", "values": {"refractive_index_at_long_wavelengths": 2.09, "electronic_permittivity": 4.37, "refractive_index_at_589_nm": 2.15, "refractive_index_at_589_nm_by_polarisation": {"along a": 2.14, "along b": 2.18, "along c": 2.12}, "birefringence_at_long_wavelengths": 0.055, "birefringence_at_589_nm": 0.06, "abbe_number": 26, "onset_of_direct_absorption_at_1_per_μm_eV": 4.49, "onset_above_band_gap_eV": 0.64, "onset_of_direct_absorption_at_10_per_μm_eV": 5.06, "direct_absorption_at_589_nm_per_μm": 0, "efficiency_of_an_ideal_solar_cell_0.5_μm_thick_by_direct_absorption_percent": 0.0}, "structure": {"cell": {"a": 3.994, "b": 22.369, "c": 4.177}, "sites": [["Rb", "4d", 0, 0.1915, 0], ["Pb", "2a", 0, 0, 0.08], ["Nb", "4d", 0, 0.4055, 0.0221], ["O", "2b", 0, 0.5, 0.9311], ["O", "4d", 0, 0.0861, 0.4599], ["O", "4d", 0, 0.3239, 0.9789], ["O", "4d", 0, 0.4104, 0.4656]], "relaxed_in": "r²SCAN", "starting_structure": "a guess, made by putting other elements into another crystal's structure, and relaxing or resizing it with learned potentials"}, "ground_state": {"method": "r²SCAN", "program": "dft", "energy_above_hull_meV_per_atom": 0, "magnetic_order": "none"}, "notes_on_the_results": {"notes": ["Every transition is moved up by 0.86 eV, which makes the least direct gap 4.45 eV, as in HSE06. The band gap in HSE06 is 3.85 eV, and without phonons nothing is absorbed between the two.", "The transition across r²SCAN's least direct gap, at a point near k = (0.18, 0.91, 0), is weak: its Kane energy 2|p|²/m is 0.28 eV, as a mean over polarisations (0.25 along a, 0.03 along b and 0.58 along c). That is summed over the 2 transitions within about 0.03 eV of the lowest. The first transition at that point whose mean Kane energy is 1 eV or more lies 1.02 eV higher.", "Some polarisation reaches 1 per μm at 4.47 eV, and at 4.61 eV all of them do, a spread of 0.14 eV. By axis, it is first reached at 4.50 eV along a, 4.61 eV along b and 4.47 eV along c.", "Up to 11 eV, the mean ε₂, smoothed by 0.1 eV, has peaks of 9.0 at 6.2 eV, 4.8 at 8.3 eV and 3.7 at 10.3 eV.", "Spin–orbit coupling, which is left out, narrows the least direct gap by 0.08 eV, and may move the onsets by as much.", "The remaining notes are on the crystal's structure and ground state.", "The crystal's relaxation began in space group Cm with 12 atoms in the primitive cell, and ended within 0.03 Å of the higher symmetry of space group Imm2."]}, "run_times": {"this_property": ["HSE06 single point with band energies (12 atoms, 25 k-points, bands at 8 k-points): 17 s on 16 vCPUs (Intel Xeon).", "r²SCAN single point with independent-particle optics (12 atoms, 96 k-points, 48-point k-mesh for the optics, 100 bands, k·p interpolation between the k-points): 82 s on 4 vCPUs (Intel Xeon).", "r²SCAN single point with independent-particle optics (12 atoms, 96 k-points, 1 k-point for the optics, 33 empty bands): 48 s on 4 vCPUs (Intel Xeon).", "Together these used 13 vCPU-minutes."]}}